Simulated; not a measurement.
{"material": "amorphous SiO₂/largely crystalline HfO₂ with an oxide layer of Ca, at 3.6×10¹⁴ cations/cm²", "family": "thinner and thicker dipole layers between amorphous silica and largely crystalline hafnia", "design": {"dopant": "Ca", "codopant": null, "share": 50, "cations": 4}, "added_cations_1e14_per_cm2": {"Ca": 3.63}, "method": "Learned potentials made this structure. NEP89 quenched the two films, and PET-MAD relaxed them, and then, with every mass set to 25 u, melted the middle of the stack at 5000 K, held it at 3200 K for 4.5 ps, cooled it to 1400 K in 9 ps and then to 100 K, and relaxed it. r²SCAN at 500 eV (PAW, Γ point, dipole correction) then relaxed it for up to 12 steps, towards 0.12 eV/Å. Atoms tagged 0 stayed where the potentials put them, and those tagged 2 moved as one body. The undoped stacks' and crystalline oxides' values were calculated beforehand in the DFT code, with the same PAW files. A threshold shift is the vacuum step of a blank, which is the same stack with a layer of HfO₂, less this stack's. The blank's layer has as many cations as this one. What HSE06 adds to the blank is taken from a blank with eight. No cell was tested for whether bonds still join the silica to the hafnia.", "check_against_measurements": "At this dose the method failed its check. With La, Al and Y, mean shifts from the blank were 0.165 V off, where predicting no shift gives 0.166, though the three came out in the measured order. From the stack with no layer, which wasn't the check's zero, they were 0.05 V off. The measured values were interpolated or scaled from other doses, and the other elements and quantities are unchecked at this one. No measured shift was compared for Ca.", "limits": "There is no silicon channel, gate metal or fixed charge, and the layer was put at the interface by hand. The potentials have no explicit long-range electrostatics. PET-MAD's energies favour large dipoles more than r²SCAN's do, so it probably exaggerates differences between layers. The slab's free faces can set its gap. The melt's height is fixed by an assumed volume for each oxide, which the added thickness mostly repeats.", "note": "This is one small glass. Its step scatters from glass to glass by 0.6 to 1.2 V, depending on the layer, so only the mean of many is a prediction. A state's shares are as the DFT code divides it among the atoms, and another division would give other shares.", "zero_of_the_shifts": "The blank only adds HfO₂ to HfO₂, which should shift nothing, yet its vacuum step lies 0.21 ± 0.05 V from that of the stack with no layer, for an unknown cause. So the zero of these shifts is unsure by about that much, and those from the blank were mostly more negative than the measured ones.", "threshold_shift_of_all_cells_V": {"mean": -0.455, "standard_error": 0.08, "cells": 128, "mean_from_the_stack_with_no_layer": -0.241}, "r2SCAN": {"vacuum_step_hafnia_less_silica_eV": 0.696, "slab_gap_eV": 3.085, "highest_filled_state_shares": {"O": 0.95, "Si": 0.0, "Hf": 0.04, "Ca": 0.0}, "lowest_empty_state_shares": {"O": 0.66, "Si": 0.21, "Hf": 0.01, "Ca": 0.12}, "threshold_shift_V": -2.099, "largest_force_left_eV_per_angstrom": 0.091, "dopants": {"Ca": {"effective_coordination_number": 3.33, "oxygen_bond_angstrom": 2.224, "share_of_its_oxygens_on_Si": 0.33, "share_of_its_oxygens_on_Hf": 0.75}}, "Si_O_Si_bridges": 46, "oxygens_on_one_Si": 4, "O_O_bonds": 0}, "structure_from_the_learned_potentials": {"cell_angstrom": [10.5, 10.5, 28.0], "elements": "O O O Si O Si Si Si Si O O O Si O O Si O O Si O Si O O Si O Si O Si O Si O O O O O Si O O Si O Si O O O O O O Si O O O O O O O Si O Si Si Si Si O Si O O O O O Si O O O O Hf O Hf Hf O O O O O O O O O Hf Hf O O O Hf O Hf O O O O Hf O Hf O O O Hf O Hf Hf O O O O Hf Hf Hf O Hf Hf O Hf O O O Hf Hf Hf O O O Hf O Hf O O O O O O O O Hf O O O Ca O O O O Ca Ca Ca", "tags": "10100111100101111100001100001000111111010101001000010001111010110101010022122122122221112121112222212211211121221221111211112212122111212111122211111111", "positions_angstrom": [[3.134, 5.278, 10.174], [8.64, 5.703, 7.762], [2.289, 9.833, 9.352], [5.654, 4.928, 6.952], [6.681, 10.021, 9.062], [6.179, 1.038, 9.286], [0.95, 4.123, 12.314], [3.58, 5.198, 11.723], [1.69, 4.873, 9.487], [6.353, 4.644, 8.399], [8.553, 8.902, 7.644], [1.197, 2.527, 12.526], [1.719, 0.686, 8.743], [9.2, 1.892, 11.527], [8.775, 7.338, 12.574], [9.33, 0.265, 11.325], [5.141, 1.505, 10.469], [0.326, 0.028, 11.938], [2.967, 1.622, 6.174], [2.766, 3.223, 5.863], [8.082, 9.222, 9.141], [2.188, 3.916, 8.232], [7.883, 8.015, 10.192], [1.445, 1.228, 11.625], [8.873, 7.211, 5.615], [7.969, 4.474, 8.609], [9.904, 9.843, 5.603], [2.728, 4.519, 6.817], [10.309, 4.73, 13.258], [0.227, 0.651, 6.144], [0.451, 7.987, 6.985], [4.494, 1.259, 5.681], [6.879, 2.99, 12.001], [9.235, 10.194, 9.818], [8.318, 4.242, 10.211], [2.735, 8.31, 9.673], [1.358, 1.595, 10.047], [6.268, 8.132, 12.266], [8.563, 2.838, 6.221], [2.855, 0.578, 11.999], [8.208, 5.837, 6.192], [7.512, 1.804, 9.724], [2.876, 1.287, 7.768], [4.512, 3.833, 11.884], [8.455, 3.114, 7.835], [5.592, 3.574, 6.087], [7.003, 3.048, 16.904], [9.53, 8.482, 6.431], [0.432, 0.506, 7.76], [6.58, 5.996, 6.144], [1.726, 0.815, 5.482], [1.818, 7.691, 10.8], [4.114, 5.325, 7.078], [0.811, 6.047, 8.771], [7.326, 1.817, 5.806], [7.805, 8.314, 11.812], [5.063, 1.448, 13.067], [3.801, 0.332, 13.286], [4.673, 8.11, 11.92], [1.43, 6.865, 7.519], [5.313, 2.437, 11.792], [1.761, 5.754, 6.368], [8.029, 2.764, 10.856], [0.74, 4.298, 10.678], [8.563, 4.352, 5.536], [4.325, 6.541, 12.274], [5.712, 1.647, 7.92], [4.263, 8.446, 10.397], [5.797, 2.002, 6.349], [8.229, 9.892, 12.136], [2.737, 7.598, 8.149], [9.898, 2.016, 5.84], [8.195, 2.999, 20.705], [9.669, 9.998, 22.089], [4.281, 8.255, 18.756], [9.67, 2.998, 22.089], [1.831, 8.248, 20.986], [9.398, 6.576, 16.594], [0.464, 4.746, 22.457], [2.944, 6.498, 20.702], [6.785, 6.617, 16.828], [5.665, 6.5, 20.508], [8.523, 1.25, 22.518], [3.272, 4.748, 22.516], [8.193, 6.502, 20.705], [3.182, 0.753, 14.666], [5.626, 2.899, 18.333], [2.836, 8.225, 17.385], [0.464, 8.249, 22.46], [1.01, 7.294, 14.364], [5.664, 9.999, 20.508], [5.584, 9.96, 18.3], [4.298, 2.976, 16.501], [0.095, 6.464, 18.461], [0.418, 2.998, 20.501], [5.712, 1.248, 22.464], [2.946, 2.999, 20.701], [8.524, 8.251, 22.518], [4.418, 2.997, 22.092], [4.12, 9.634, 16.575], [7.082, 1.25, 20.993], [3.271, 1.249, 22.515], [2.128, 4.592, 15.304], [9.911, 3.969, 16.406], [7.083, 4.749, 20.991], [9.38, 4.847, 18.682], [5.434, 6.444, 18.388], [0.033, 9.94, 18.3], [0.415, 9.997, 20.502], [1.512, 4.728, 18.806], [0.416, 6.499, 20.503], [8.525, 4.751, 22.517], [8.172, 8.221, 17.249], [7.08, 8.25, 20.995], [1.834, 4.747, 20.986], [9.426, 9.644, 16.728], [0.525, 5.699, 15.255], [3.096, 1.107, 16.694], [4.085, 6.68, 16.722], [4.415, 9.998, 22.092], [1.751, 10.173, 17.269], [1.854, 2.626, 17.363], [2.305, 4.944, 12.638], [8.038, 4.825, 16.888], [1.832, 1.249, 20.985], [9.669, 6.499, 22.089], [6.838, 8.263, 18.887], [5.713, 4.748, 22.462], [4.349, 4.682, 18.49], [4.416, 6.497, 22.092], [5.668, 2.998, 20.507], [0.055, 3.203, 18.229], [4.284, 1.137, 18.305], [6.659, 9.452, 16.619], [3.271, 8.248, 22.514], [7.376, 4.762, 14.891], [0.464, 1.249, 22.457], [6.719, 1.167, 18.891], [9.47, 8.144, 18.804], [1.499, 8.198, 18.896], [2.835, 4.513, 17.133], [2.943, 9.999, 20.702], [8.192, 10.0, 20.705], [5.712, 8.248, 22.467], [5.978, 3.045, 15.01], [10.083, 1.335, 18.553], [6.804, 4.8, 18.781], [1.525, 6.479, 16.982], [4.203, 9.213, 13.098], [0.515, 8.042, 12.486], [8.164, 5.232, 12.997], [5.4, 8.06, 15.412]]}, "structure_after_r2SCAN": {"cell_angstrom": [10.5, 10.5, 28.0], "elements": "O O O Si O Si Si Si Si O O O Si O O Si O O Si O Si O O Si O Si O Si O Si O O O O O Si O O Si O Si O O O O O O Si O O O O O O O Si O Si Si Si Si O Si O O O O O Si O O O O Hf O Hf Hf O O O O O O O O O Hf Hf O O O Hf O Hf O O O O Hf O Hf O O O Hf O Hf Hf O O O O Hf Hf Hf O Hf Hf O Hf O O O Hf Hf Hf O O O Hf O Hf O O O O O O O O Hf O O O Ca O O O O Ca Ca Ca", "tags": "10100111100101111100001100001000111111010101001000010001111010110101010022122122122221112121112222212211211121221221111211112212122111212111122211111111", "positions_angstrom": [[3.108, 5.259, 10.172], [8.64, 5.703, 7.762], [2.318, 9.826, 9.315], [5.654, 4.928, 6.952], [6.681, 10.021, 9.062], [6.177, 1.027, 9.28], [0.929, 4.004, 12.277], [3.537, 5.111, 11.721], [1.671, 4.855, 9.487], [6.353, 4.644, 8.399], [8.553, 8.902, 7.644], [1.272, 2.434, 12.5], [1.719, 0.686, 8.743], [9.143, 1.822, 11.569], [8.818, 7.174, 12.506], [9.319, 0.198, 11.353], [5.116, 1.446, 10.442], [0.322, -0.035, 11.934], [2.967, 1.622, 6.174], [2.766, 3.223, 5.863], [8.082, 9.222, 9.141], [2.188, 3.916, 8.232], [7.93, 7.966, 10.13], [1.465, 1.123, 11.616], [8.873, 7.211, 5.615], [7.969, 4.474, 8.609], [9.904, 9.843, 5.603], [2.728, 4.519, 6.817], [10.23, 4.485, 13.212], [0.227, 0.651, 6.144], [0.451, 7.987, 6.985], [4.494, 1.259, 5.681], [6.818, 2.948, 11.954], [9.22, 10.2, 9.818], [8.31, 4.206, 10.205], [2.73, 8.3, 9.68], [1.352, 1.556, 10.052], [6.314, 7.923, 12.146], [8.563, 2.838, 6.221], [2.869, 0.438, 11.942], [8.208, 5.837, 6.192], [7.507, 1.793, 9.702], [2.876, 1.287, 7.768], [4.416, 3.718, 11.859], [8.455, 3.114, 7.835], [5.592, 3.574, 6.087], [6.957, 2.529, 16.875], [9.53, 8.482, 6.431], [0.432, 0.506, 7.76], [6.58, 5.996, 6.144], [1.726, 0.815, 5.482], [1.804, 7.725, 10.822], [4.114, 5.325, 7.078], [0.811, 6.047, 8.771], [7.326, 1.817, 5.806], [7.857, 8.174, 11.763], [5.045, 1.319, 13.019], [3.819, 0.156, 13.219], [4.717, 7.971, 11.844], [1.43, 6.865, 7.519], [5.269, 2.36, 11.775], [1.761, 5.754, 6.368], [8.014, 2.724, 10.859], [0.723, 4.219, 10.642], [8.563, 4.352, 5.536], [4.328, 6.426, 12.26], [5.712, 1.647, 7.92], [4.281, 8.326, 10.332], [5.797, 2.002, 6.349], [8.25, 9.752, 12.126], [2.737, 7.598, 8.149], [9.898, 2.016, 5.84], [8.096, 2.446, 20.671], [9.57, 9.445, 22.055], [4.176, 7.718, 18.704], [9.572, 2.445, 22.056], [1.732, 7.695, 20.952], [9.317, 6.059, 16.539], [0.366, 4.193, 22.423], [2.846, 5.945, 20.668], [6.697, 6.079, 16.799], [5.566, 5.947, 20.474], [8.424, 0.696, 22.484], [3.173, 4.195, 22.482], [8.094, 5.948, 20.672], [3.186, 0.432, 14.618], [5.552, 2.362, 18.303], [2.738, 7.699, 17.346], [0.365, 7.696, 22.426], [0.961, 6.889, 14.426], [5.565, 9.445, 20.474], [5.491, 9.426, 18.285], [4.252, 2.472, 16.502], [0.005, 5.93, 18.452], [0.319, 2.444, 20.468], [5.614, 0.694, 22.431], [2.848, 2.445, 20.667], [8.425, 7.697, 22.484], [4.319, 2.444, 22.058], [4.012, 9.101, 16.501], [6.983, 0.696, 20.959], [3.172, 0.696, 22.481], [2.073, 4.122, 15.247], [9.872, 3.474, 16.365], [6.984, 4.196, 20.958], [9.291, 4.308, 18.641], [5.343, 5.902, 18.37], [-0.046, 9.388, 18.266], [0.316, 9.444, 20.469], [1.428, 4.189, 18.763], [0.317, 5.946, 20.469], [8.426, 4.198, 22.483], [8.082, 7.682, 17.228], [6.981, 7.696, 20.961], [1.735, 4.193, 20.952], [9.357, 9.08, 16.68], [0.473, 5.241, 15.264], [3.013, 0.593, 16.673], [3.994, 6.121, 16.697], [4.316, 9.444, 22.059], [1.668, 9.652, 17.229], [1.789, 2.112, 17.304], [2.233, 4.91, 12.608], [7.976, 4.303, 16.888], [1.734, 0.695, 20.952], [9.57, 5.946, 22.055], [6.731, 7.714, 18.853], [5.614, 4.194, 22.428], [4.256, 4.152, 18.489], [4.317, 5.944, 22.058], [5.569, 2.444, 20.474], [-0.0, 2.667, 18.189], [4.189, 0.599, 18.269], [6.562, 8.907, 16.603], [3.172, 7.695, 22.48], [7.324, 4.298, 14.861], [0.365, 0.696, 22.423], [6.623, 0.618, 18.836], [9.362, 7.598, 18.782], [1.392, 7.672, 18.85], [2.778, 4.003, 17.102], [2.844, 9.445, 20.668], [8.094, 9.446, 20.671], [5.613, 7.695, 22.433], [5.927, 2.602, 15.005], [10.056, 0.789, 18.502], [6.718, 4.26, 18.738], [1.447, 5.949, 16.979], [4.274, 9.079, 12.989], [0.562, 7.88, 12.65], [8.106, 5.085, 13.088], [5.288, 7.543, 15.425]]}, "run_times": ["melt and quench of 2 cells with the learned potential PET-MAD, 64 runs (152 atoms): 1,801 to 5,402 s each on 4 vCPUs (AMD EPYC, Intel Xeon).", "r²SCAN relaxation, 128 runs (152 atoms): 85 to 883 s each on 16 vCPUs (AMD EPYC, Intel Xeon).", "HSE06 single point, 4 runs (152 atoms): 352 to 643 s each on 16 vCPUs (AMD EPYC, Intel Xeon)."]}